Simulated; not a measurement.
{"material": "amorphous Hf₇₆Ge₂₄ oxide", "family": "optical oxide films and glasses", "design": {"base": "Hf", "second": "Ge", "second_percent": 24, "third": null, "third_percent": 0, "fourth": null, "fourth_percent": 0}, "nominal_atomic_percent": {"Ge": 8.0, "Hf": 25.33, "O": 66.67}, "method": "The learned potential PET-MAD-S 1.6 cooled 6 melts of about 100 atoms (starting temperature 4100 to 4500 K) at 89 to 98 K/ps, with its pressure corrected to DFT's, to 45% of their starting temperature, and then to 300 K in a few ps. r²SCAN+rVV10 then relaxed each glass's atoms and volume at 0 K. Springs kept the hot anions from pairing. So fast a quench leaves more disorder than a real glass has, and the composition may really crystallise or unmix. VASP then calculated the cells in r²SCAN+rVV10 at one k-point, without spin. A learned potential proposes how the ions follow a strain or a field, and directions in which it slides are pinned. That can leave one cell's modulus a fifth too high. The moduli are Voigt's averages, an upper bound. Neighbours are counted within 1.32 times the cation's usual distance to its three nearest anions, and their means are over the cations. The mean bond length averages each kind of bond's median. The formation energy is from the elements' crystals and molecules, with no correction. The electrons' responses are plain r²SCAN's. The spectrum is of independent electrons on a finer mesh, with the empty bands raised by HSE06's shift. Tauc's line is fitted where α is 30,000 to 200,000 per cm, and no gap is given where it ends well below the cells' lowest transitions. The index is at 633 nm, from ε∞ in a finite field, with that spectrum's dispersion.", "check_against_measurements": {"summary": "Against measurements on dense films and bulk glasses of oxides and oxynitrides, this method's mean error, and its root-mean-square error in a change, were: density 1% low and 5% (45 cases); Young's modulus 18% low and 21% (29 cases); index 1% high and 3% (34 cases); dielectric constant κ 3% low and 37% (76 cases); Tauc gap 13% low and 23% (31 cases, and 1 with no value). Over amorphous materials of all sorts, they were 1% high and 2% for 50 bond lengths, and 1% high and 13% for 53 coordination numbers. No formation energy or thermal conductivity was compared.", "properties": {"density": {"bar": "met", "least_change_taken_as_resolved": "12%"}, "Young's modulus": {"bar": "missed, with an error in a change of 21% (23% among films), against a bar of 11% and 64% for predicting no change", "least_change_taken_as_resolved": "26%"}, "refractive index": {"bar": "missed, with an error in a change of 4.1% among films, against a bar of 3.5% and 19% for predicting no change", "least_change_taken_as_resolved": "7%"}, "dielectric constant κ": {"bar": "missed, with an error in a change of 37% (45% among films), against a bar of 15% and 90% for predicting no change", "least_change_taken_as_resolved": "57%"}, "Tauc gap": {"bar": "missed, with an error in a change of 23%, against a bar of 9% and 39% for predicting no change", "least_change_taken_as_resolved": "26%"}, "mean bond length": {"bar": "missed, with an error in a change of 2.7% among films, against a bar of 2% and 22% for predicting no change", "least_change_taken_as_resolved": "4%"}, "mean coordination number": {"bar": "missed, with an error in a change of 13% (15% among films), against a bar of 10% and 69% for predicting no change", "least_change_taken_as_resolved": "17%"}}}, "density_g_per_cm3": {"mean": 7.956, "standard_error": 0.131, "cells": 6}, "youngs_modulus_gpa": {"mean": 123.515, "standard_error": 5.819, "cells": 5}, "refractive_index": {"mean": 1.998, "standard_error": 0.017, "cells": 4}, "static_dielectric_constant": {"mean": 14.753, "standard_error": 0.42, "cells": 4}, "tauc_gap_ev": {"mean": 5.198, "standard_error": 0.062, "cells": 4}, "mean_coordination": {"mean": 5.839, "standard_error": 0.07, "cells": 6}, "mean_bond_length_angstrom": {"mean": 2.05, "standard_error": 0.003, "cells": 6}, "formation_energy_ev_per_atom": {"mean": -3.225, "standard_error": 0.01, "cells": 6}, "neighbours": {"Ge": {"O": {"number": 4.354, "median_distance_angstrom": 1.781}}, "Hf": {"O": {"number": 6.311, "median_distance_angstrom": 2.109}}, "O": {"Ge": {"number": 0.525, "median_distance_angstrom": 1.781}, "Hf": {"number": 2.394, "median_distance_angstrom": 2.109}}}, "spectrum": {"note": "Near and below the gap it includes the defect states that so fast a quench leaves.", "photon_energy_ev": [4.2, 4.7, 5.2, 5.7, 6.2, 6.7, 7.2, 7.7, 8.2], "epsilon_2": [0.001, 0.002, 0.037, 0.228, 0.732, 1.589, 2.822, 4.016, 4.641]}, "notes_on_the_results": {"remarks": ["Cell 1 gave no elastic constants. They came out unstable, which this method's noise can cause.", "HSE06's highest filled and lowest empty levels at Γ, which may be a defect's, lie 4.27, 5.04, 4.87, 4.88 eV apart in the cells. It puts the six levels on each side of the gap 1.15 eV further apart, on average, than r²SCAN does.", "Tauc's line is fitted to the cells' mean r²SCAN spectrum of independent electrons, raised by that much, where α is 30,000 to 200,000 cm⁻¹. α first reaches 10,000 cm⁻¹ at 5.40 eV and 100,000 cm⁻¹ at 6.25 eV.", "The cells' own indices are 1.959, 2.019, 1.981, 2.031, and those cells' mean density is 8.032 g/cm³."]}, "run_times": ["melt and quench on the learned potential PET-MAD-S 1.6 (with VASP's single points, to correct its pressure), 6 runs (99 to 102 atoms): 6,439 to 11,602 s each on 4 vCPUs (AMD EPYC).", "r²SCAN+rVV10 relaxation in VASP, 6 runs (99 to 102 atoms): 676 to 2,407 s each on 16 vCPUs (AMD EPYC, Intel Xeon).", "r²SCAN response to a field in VASP, 4 runs (99 to 102 atoms): 1,409 to 2,532 s each on 16 vCPUs (AMD EPYC).", "r²SCAN+rVV10 force constants in VASP, 4 runs (99 to 102 atoms): 830 to 985 s each on 16 vCPUs (AMD EPYC).", "r²SCAN+rVV10 elastic constants in VASP, with no result: 1,855 s on 16 vCPUs (AMD EPYC).", "HSE06 levels in VASP, 4 runs (99 to 102 atoms): 181 to 370 s each on 16 vCPUs (AMD EPYC, Intel Xeon).", "r²SCAN optical spectrum in VASP, 4 runs (99 to 102 atoms): 523 to 1,025 s each on 16 vCPUs (AMD EPYC, Intel Xeon).", "r²SCAN+rVV10 elastic constants in VASP, 5 runs (99 to 102 atoms): 1,507 to 3,360 s each on 16 vCPUs (AMD EPYC, Intel Xeon)."]}